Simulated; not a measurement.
{"formula": "LaGaSb2", "space_group": "C222_1", "property": "optical response and colour of a metal", "method": {"name": "r²SCAN+rVV10", "program": "dft", "known_error": "In our tests on 21 metals, its reflectance near 633 nm missed the measured one by 4 percentage points in the median, but by 19 to 28 in copper, TiN and AuAl₂, and in an earlier test by 38 in VN."}, "notes": ["The spectrum is that of independent particles, without local fields or spin–orbit coupling. The free electrons' damping isn't calculated, but taken as 0.1 eV. The transitions between bands are smeared by 0.1 eV, and their lifetimes, which would smooth peaks and dips, are left out.", "A reflectance is a flat surface's at normal incidence, and the colour is that of its mirror reflection in daylight. They and ε are means over polarisations. The film is free-standing and has that mean ε, and the sunlight is AM1.5G. The sphere is far smaller than the wavelength, and a value for a range is a mean over photon energy. The dip is the lowest clear local minimum from 390 to 750 nm, and its place is only rough.", "r²SCAN+rVV10 misplaces the f levels of La, so the transitions from or to them are unreliable.", "The lowest plasmon is taken as the first energy at which ε₁ rises through zero with an ε₂ under 2, or under 5 if that zero is sharp. The strongest peak of energy loss can lie far higher. Over 8 eV ε₁ often grazes zero, so the plasmon can be many eV wide, and another zero could have counted. Its energy hasn't been tested against measurement."], "values": {"unscreened_plasma_energy_of_free_electrons_eV": 3.16, "least_unscreened_plasma_energy_over_polarisations_eV": 0.87, "polarisation_of_plasmon_and_onset": "along c", "lowest_plasmon_eV": 14.28, "interband_onset_eV": null, "reflectance_percent": {"450 nm": 49, "550 nm": 48, "633 nm": 47, "650 nm": 48}, "permittivity_at_633_nm": {"ε1": 8.9, "ε2": 16}, "dip_in_reflectance": {"wavelength_nm": 650, "reflectance_percent": 47}, "interband_ε2": {"0.5 eV": 28, "0.75 eV": 30, "1 eV": 22, "1.25 eV": 15, "1.5 eV": 16, "2 eV": 16, "3 eV": 20, "5 eV": 9.8}, "colour_CIELAB": {"L*": 75, "a*": 0, "b*": -1, "C*": 1}, "sunlight_absorbed_by_an_opaque_piece_percent": 48, "daylight_through_a_10_nm_film_percent": 25, "width_of_hyperbolic_range_eV": 0.28, "absorption_of_a_small_sphere_in_water_um2_per_um3": {"400 to 700 nm": 12, "700 to 1350 nm": 5.1}, "mean_interband_ε2_from_800_to_2500_nm": 22}, "structure": {"cell": {"a": 4.353, "b": 23.051, "c": 4.392}, "sites": [["La", "4b", 0, 0.1368, 0.25], ["Ga", "4a", 0.1496, 0, 0], ["Sb", "4b", 0, 0.413, 0.25], ["Sb", "4b", 0, 0.7504, 0.25]], "relaxed_in": "r²SCAN+rVV10", "starting_structure": "a calculated one from the Materials Project"}, "ground_state": {"method": "r²SCAN+rVV10", "program": "dft", "energy_above_hull_meV_per_atom": 35, "magnetic_order": "none"}, "notes_on_the_results": {"notes": ["The free electrons' plasma energy is 3.16 eV (3.8 along a, 0.9 along b and 3.8 along c). The plasmon is given for light polarised along c, where the crystal conducts best. That polarisation's ε₁ first rises through zero at 1.32 eV, but with an ε₂ of 20 that is too damped to count as a plasmon. The lowest zero that is sharp, or has little loss, is the plasmon at 14.28 eV.", "Up to 8 eV, the mean ε₂ of the transitions between bands has a local peak of 20 at 3.0 eV. For light polarised along c, the ε₂ of the transitions between bands is already over 1 at 0.3 eV, the lowest energy that is looked at, so no onset is given. A clear window, in which it stays under 1 just above the plasmon, is looked for only where the plasmon lies under 5 eV.", "The absorption of a small sphere of it in water has no strong, clear peak between 0.5 and 5 eV, but rises to 57 μm² per μm³ by 5 eV. The sphere's plasmon needs ε₁ near −3.5 and a small ε₂.", "From 0.3 eV, the lowest energy that is looked at, to 0.58 eV the crystal is hyperbolic: ε₁ is negative for one polarisation and positive for another, and in both larger in size than ε₂. The loss matters least at 0.44 eV, where ε is −90 + 59i along a, 19 + 11i along b and −83 + 63i along c. Its upper end is set by the negative ε₁, and just beyond it ε is −34 + 35i along a."]}, "run_times": {"this_property": ["r²SCAN+rVV10 single point with independent-particle optics (8 atoms, 280 k-points, 140 bands, k·p interpolation between the k-points): 2.4 min on 4 vCPUs (AMD EPYC)."]}}